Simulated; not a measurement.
{"series": "ZrF4* → ZrF3* + F*, on the clean faces of conductors", "what_changes": "the face", "about": "These values are gathered from the members' own records, and the series may have further members that aren't given here. A pair of members is compared in the methods that have both. The methods disagree on it if two put it in opposite orders, each by more than any stated margin, and it's otherwise too close to tell if one is within that margin. Signs are counted likewise. A percentage is null where the mean size is within the margin. Agreement between methods doesn't show that they're right.", "quantities": [{"quantity": "the reaction's energy, in eV", "methods_and_checks": ["Plane-wave PAW DFT. rev-vdW-DF2 made the structures and vibrations, from starts that learned potentials proposed, and r²SCAN+rVV10, optB88-vdW and RPBE are single points on those structures. optB88-vdW is close kin to rev-vdW-DF2, so their agreement shows little, and RPBE has no dispersion, so it binds large fragments too weakly. A star marks what is adsorbed. Each fragment is alone in its cell on a clean face, where a film that grows is crowded and rough. Energies are electronic, with no zero-point energy unless they say so. Against 9 binding energies of H, O and small molecules on Ru, Rh and Ir, derived from measurements, the mean absolute error was 0.33 eV (29% of the mean size) in rev-vdW-DF2, 0.49 (43%) in r²SCAN+rVV10, 0.33 (29%) in optB88-vdW and 0.29 (25%) in RPBE. In rev-vdW-DF2, all of them were too strong. RPBE's error is mostly that of NH₃ and two alkanes, which it binds too weakly or not at all. In rev-vdW-DF2, 7 differences between them of over 0.2 eV (0.61 on average) were 25% off, and 100% had the right sign. So rev-vdW-DF2 missed our pass mark (0.2 eV and 25%, with differences under 50% off and 85% right in sign). Trends between faces are barely tested. No measured case had a halogen, a precursor or a large ligand, or was on Mo or a compound. In all 26 whole reactions that were checked against tabulated enthalpies (of metal halides, carbonyls and RuO₄), all four methods put the way from the gaseous precursor to the film too far uphill, by a mean 1.6 to 1.9 eV a molecule (47% to 57% of the mean size). Their spread doesn't show this error, and how it's shared among the steps is unknown."], "members": [{"member": "D0₂₃-ZrAl₃(110)", "rev-vdW-DF2": 0.73, "r²SCAN+rVV10": 0.76, "optB88-vdW": 0.75, "RPBE": 0.52}, {"member": "ZrSi₂(021)", "rev-vdW-DF2": -0.19, "r²SCAN+rVV10": -0.24, "optB88-vdW": -0.13, "RPBE": -0.32}], "agreement": {"margin": 0.05, "all methods but RPBE": {"on_each_member's_sign": {"agree": 2, "disagree": 0}, "on_each_pair's_order": {"agree": 1, "disagree": 0}}, "all methods": {"on_each_member's_sign": {"agree": 2, "disagree": 0}, "on_each_pair's_order": {"agree": 1, "disagree": 0}}, "r²SCAN+rVV10 against rev-vdW-DF2": {"on_each_member's_sign": {"agree": 2, "disagree": 0}, "on_each_pair's_order": {"agree": 1, "disagree": 0}, "mean_difference": -0.01, "mean_absolute_difference_as_percent_of_the_mean_size": 8.7, "mean_absolute_difference_in_changes_between_members_as_percent_of_their_mean_size": 8.7}, "optB88-vdW against rev-vdW-DF2": {"on_each_member's_sign": {"agree": 2, "disagree": 0}, "on_each_pair's_order": {"agree": 1, "disagree": 0}, "mean_difference": 0.04, "mean_absolute_difference_as_percent_of_the_mean_size": 8.7, "mean_absolute_difference_in_changes_between_members_as_percent_of_their_mean_size": 4.3}, "RPBE against rev-vdW-DF2": {"on_each_member's_sign": {"agree": 2, "disagree": 0}, "on_each_pair's_order": {"agree": 1, "disagree": 0}, "mean_difference": -0.17, "mean_absolute_difference_as_percent_of_the_mean_size": 37.0, "mean_absolute_difference_in_changes_between_members_as_percent_of_their_mean_size": 8.7}}}, {"quantity": "the barrier, as the rise from the reactants to the highest of them, the top and the products, in eV", "methods_and_checks": ["Plane-wave PAW DFT. rev-vdW-DF2 made the structures and vibrations, from starts that learned potentials proposed, and r²SCAN+rVV10, optB88-vdW and RPBE are single points on those structures. optB88-vdW is close kin to rev-vdW-DF2, so their agreement shows little, and RPBE has no dispersion, so it binds large fragments too weakly. A star marks what is adsorbed. Each fragment is alone in its cell on a clean face, where a film that grows is crowded and rough. Energies are electronic, with no zero-point energy unless they say so. Against 15 barriers of small molecules on Ru, Rh, Ir and NiAl, derived from measurements (three are those of functionals that match molecular beams, one of them RPBE), the mean absolute error was 0.41 eV (46% of the mean size) in rev-vdW-DF2, 0.50 (55%) in r²SCAN+rVV10, 0.35 (39%) in optB88-vdW and 0.16 (18%) in RPBE. On average rev-vdW-DF2 put the 7 from the gas 0.56 eV (77%) too low, the 5 splittings on the surface 0.29 eV (31%) too low and the 3 recombinations 0.28 eV (22%) too high. In rev-vdW-DF2, 29 differences between them of over 0.2 eV (0.87 on average) were 58% off, and 86% had the right sign. So rev-vdW-DF2 missed our pass mark (0.2 eV and 25%, with differences under 50% off and 85% right in sign). RPBE met it. Trends between faces are barely tested. No measured case had a halogen, a precursor or a large ligand, or was on Mo or a silicide. In all 26 whole reactions that were checked against tabulated enthalpies (of metal halides, carbonyls and RuO₄), all four methods put the way from the gaseous precursor to the film too far uphill, by a mean 1.6 to 1.9 eV a molecule (47% to 57% of the mean size). Their spread doesn't show this error, and how it's shared among the steps is unknown."], "members": [{"member": "D0₂₃-ZrAl₃(110)", "rev-vdW-DF2": 1.06, "r²SCAN+rVV10": 1.22, "optB88-vdW": 1.09, "RPBE": 0.83}, {"member": "ZrSi₂(021)", "note": "On the lowest proposed path DFT couldn't converge this step's saddle, so the barrier is only an estimate, which may be too high or too low. ", "rev-vdW-DF2": 0.49, "r²SCAN+rVV10": 0.51, "optB88-vdW": 0.49, "RPBE": 0.0}], "agreement": {"margin": 0.05, "all methods but RPBE": {"on_each_member's_sign": {"agree": 2, "disagree": 0}, "on_each_pair's_order": {"agree": 1, "disagree": 0}}, "all methods": {"on_each_member's_sign": {"agree": 1, "disagree": 0, "too_close_to_tell": 1}, "on_each_pair's_order": {"agree": 1, "disagree": 0}}, "r²SCAN+rVV10 against rev-vdW-DF2": {"on_each_member's_sign": {"agree": 2, "disagree": 0}, "on_each_pair's_order": {"agree": 1, "disagree": 0}, "mean_difference": 0.09, "mean_absolute_difference_as_percent_of_the_mean_size": 11.6, "mean_absolute_difference_in_changes_between_members_as_percent_of_their_mean_size": 24.6}, "optB88-vdW against rev-vdW-DF2": {"on_each_member's_sign": {"agree": 2, "disagree": 0}, "on_each_pair's_order": {"agree": 1, "disagree": 0}, "mean_difference": 0.015, "mean_absolute_difference_as_percent_of_the_mean_size": 1.9, "mean_absolute_difference_in_changes_between_members_as_percent_of_their_mean_size": 5.3}, "RPBE against rev-vdW-DF2": {"on_each_member's_sign": {"agree": 1, "disagree": 0, "too_close_to_tell": 1}, "on_each_pair's_order": {"agree": 1, "disagree": 0}, "mean_difference": -0.36, "mean_absolute_difference_as_percent_of_the_mean_size": 46.5, "mean_absolute_difference_in_changes_between_members_as_percent_of_their_mean_size": 45.6}}}]}